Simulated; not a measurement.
{"fragment": "SiI2", "formula": "SiI2", "covered_by": "F*, 20 in the cell, or 14.8 a nm²", "face": "Mo₃Si(110)", "about": "Part of a network of reactions for the thermal atomic layer deposition of Mo3Si on itself. The slab was cut from the crystal at rev-vdW-DF2's lattice (a = 4.891 Å), and is 6.7 Å thick, with its lowest 44% of atoms held and Si outermost. In rev-vdW-DF2 it had the lowest surface energy of 15 endings of 5 low-index faces that aren't polar, each in its smallest cell, at chemical potentials midway between those of the film's equilibria with its two neighbouring solids. In rev-vdW-DF2's tests of this slab with Cl, CO and an adatom, a finer k-mesh than the energies' moved an energy of adsorption by up to 0.008 eV (0.5%), a wider cell (where the site was the same) by 0.005 eV (0.3%), and more held layers by 0.05 eV (3.1%), where the percentages are of those energies' mean size.", "method": "Plane-wave PAW DFT in our DFT code. rev-vdW-DF2 made the structures and vibrations, from starts that learned potentials proposed, and r²SCAN+rVV10, optB88-vdW and RPBE are single points on those structures. optB88-vdW is close kin to rev-vdW-DF2, so their agreement shows little. RPBE has no dispersion, so it binds large fragments too weakly, to the slab and to each other. A star marks what is adsorbed. Energies are electronic, with no zero-point energy unless they say so. PET-MAD ran with D3 dispersion. The slab is Mo48Si24, with its lowest 32 atoms held, in a cell of 1.35 nm² by 22.5 Å, with a dipole correction. Its k-mesh is 2×2 shifted for structures and 3×3 shifted for energies, which are extrapolated from a Gaussian smearing of 0.2 eV. Each energy had a search for lower electronic states. rev-vdW-DF2's also tested for a magnet, and the other methods have spin only where it found one. In a bond or a structure the slab's atoms are marked (s) and the layer's (l), and z is from the slab's highest atom under the layer alone. Atoms count as bonded within 1.22 times the sum of their covalent radii plus 0.1 Å, and hollows of different stacking aren't told apart. Wavenumbers are with the slab held still, so by the reduced mass the stretch of a bond to one of its atoms is too low, by up to about half where that atom is much the lighter. The layer is held still too, so the stretch of a heavy atom's bond to one of its light atoms can be several times too low. The layer's copies are spectators, and whatever the equation names is added to them. Every structure has that same count, which stay whole on the slab but are arranged anew, and its energy is taken against the layer alone, as its own search arranged it, which needn't be the lowest way. What is added can squeeze the spectators into the rest of a small cell, which can cost more than on a wide face at this coverage. Only a metal atom that is added, bare or in a complex, may bond to spectators, and not if one of its ligands is their like. Any other bond to one counts as another species, and so as another step. Whether such a layer would form, or last at a process's temperature, isn't tested here.", "the_layer_alone_in_rev-vdW-DF2": {"copies_by_their_bonds": {"F to 1 Mo and 1 Si": 13, "F to 1 Si": 7}, "it_rebuilds_the_face": "It moves atoms of the slab by up to about 1.2 Å."}, "known_errors": ["Against 9 binding energies of H, O and small molecules on Ru, Rh and Ir, derived from measurements, the mean absolute error was 0.33 eV (29% of the mean size) in rev-vdW-DF2, 0.49 (43%) in r²SCAN+rVV10, 0.33 (29%) in optB88-vdW and 0.29 (25%) in RPBE. In rev-vdW-DF2, all of them were too strong. RPBE's error is mostly that of NH₃ and two alkanes, which it binds too weakly or not at all. In rev-vdW-DF2, 7 differences between them of over 0.2 eV (0.61 on average) were 25% off, and 100% had the right sign. So rev-vdW-DF2 missed our pass mark (0.2 eV and 25%, with differences under 50% off and 85% right in sign). Trends between faces are barely tested. No measured case had a halogen, a precursor or a large ligand, or was on Mo or a compound.", "That check is of clean faces. Among spectators only two values were checked, water's binding among O on Ru and CO's barrier to burning among O on Rh (with 0.44 of a layer, against the measured 0.5), and the mean absolute error was 0.18 eV (20% of the mean size) in rev-vdW-DF2, 0.33 (37%) in r²SCAN+rVV10, 0.18 (21%) in optB88-vdW and 0.27 (30%) in RPBE. These are too few for a pass.", "A lower arrangement may exist. A fragment that is no step's reactant has seldom had such a start.", "Of 161 random states and tops on covered faces, a search twice as long from another seed found one lower by over 0.1 eV for 29 (18%), by 1.12 eV at most, and only a higher one for 25. It found one for 1 of the 2 that had none.", "In 14 random cases with no spin in the narrower cells, VASP's r²SCAN+rVV10 gave the saddles' heights over their two ends within 0.008 eV of this program's on average (1.0% of their mean size), and 0.04 eV at worst."], "search": "The learned potential PET-MAD relaxed 120 starts, and then 64 changes to the lowest. Some were set aside, as one of the slab's atoms left its site (30 starts); a spectator rose out of contact with the slab (21 starts); it broke up (11 starts); it bonded to a spectator (7 starts). Another learned potential relaxed the lowest again. DFT relaxed 4 of the proposed structures.", "reaction": "SiI2(g) → SiI2*", "its_energy_eV": {"covered": {"rev-vdW-DF2": -1.55, "r²SCAN+rVV10": -1.83, "optB88-vdW": -1.74, "RPBE": -0.31, "range": "1.52 eV, 112% of their mean size (0.28 eV without RPBE)", "signs": "agree"}, "clean": {"rev-vdW-DF2": -2.97, "r²SCAN+rVV10": -3.07, "optB88-vdW": -2.9, "RPBE": -1.82}}, "rise_from_the_clean_face_eV": {"rev-vdW-DF2": 1.41, "r²SCAN+rVV10": 1.24, "optB88-vdW": 1.16, "RPBE": 1.5, "range": "0.34 eV, 26% of their mean size (0.25 eV without RPBE)", "signs": "agree"}, "in_rev-vdW-DF2": {"bonded": "Si to 1 Mo and 1 Si", "bonded_on_the_clean_face": "I to 1 Mo (×2); Si to 1 Mo and 1 Si", "bonds_to_the_slab_Å": {"Si2–Mo(s)": [2.5], "Si2–Si(s)": [2.92]}, "own_bonds_Å": {"I1–Si2": 2.47, "Si2–I3": 2.46}, "bader_charge_e": 0.27, "bader_charges_e": {"I1": -0.32, "Si2": 0.93, "I3": -0.34}, "work_function_eV": {"the_layer_alone": 6.29, "with_it": 5.96}, "wavenumbers_cm-1": "33 40 48 72 74 116 182 351 379", "to_the_nearest_spectators_Å": ["Si2–F(l) 2.78", "Si2–F(l) 3.04", "I1–F(l) 3.15"], "structure_Å": "I1 0.00 0.00 2.64; Si2 1.13 -1.72 1.28; I3 2.64 -2.68 2.97; Mo(s) 0.99 -2.08 -1.19; Si(s) 2.42 0.07 -0.63; F(l) 2.96 0.33 0.90; F(l) -0.91 -3.98 1.38; F(l) -2.02 -1.65 0.88"}, "doubts": ["Some of these results are doubtful; see the notes after them."], "notes_on_the_results": {"doubts": ["SiI2*, with the layer, moves an atom of the slab by about 1.3 Å, so it doesn't simply lie on the face as that was cut.", "In rev-vdW-DF2 1 of 5 starts of SiI2* on the clean face didn't stay as they were. The lowest of those became 2 I* + Si*, 0.32 eV below the given state, which may be short-lived."]}, "run_times": ["a search for a fragment's layers with the learned potential PET-MAD (104 atoms): 5,550 s on 16 vCPUs (AMD EPYC).", "anneals by molecular dynamics, and relaxations with a learned potential, and not DFT (92 atoms): 136 s on one shared H100.", "relaxations with a learned potential, and not DFT, 2 runs (92 to 95 atoms): 2 s each on one shared H100.", "rev-vdW-DF2 relaxation of a slab in our DFT code, 9 runs (92 to 95 atoms): 102 to 182 s each on 16 vCPUs (AMD EPYC, Intel Xeon).", "rev-vdW-DF2 single point on a slab in our DFT code, with a search for lower electronic states, 3 runs (92 to 95 atoms): 34 to 366 s each on 16 vCPUs (AMD EPYC, Intel Xeon).", "a search for a fragment's poses with the learned potential PET-MAD (75 atoms): 483 s on 16 vCPUs (AMD EPYC).", "a search for a fragment's poses among spectators with the learned potential PET-MAD (95 atoms): 1,115 s on 16 vCPUs (AMD EPYC).", "r²SCAN+rVV10 single point on a slab in our DFT code, with a search for lower electronic states, 2 runs (92 to 95 atoms): 296 to 704 s each on 16 vCPUs (Intel Xeon).", "optB88-vdW single point on a slab in our DFT code, with a search for lower electronic states, 2 runs (92 to 95 atoms): 74 to 87 s each on 16 vCPUs (AMD EPYC).", "RPBE single point on a slab in our DFT code, with a search for lower electronic states, 2 runs (92 to 95 atoms): 39 to 63 s each on 16 vCPUs (AMD EPYC).", "rev-vdW-DF2 force constants of an adsorbate by finite differences in our DFT code (95 atoms): 273 s on 16 vCPUs (AMD EPYC)."]}